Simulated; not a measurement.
{"formula": "La2MgAl", "space_group": "P4/mmm", "property": "plasma frequency and Fermi velocity", "method": {"name": "r²SCAN", "program": "The DFT code and BoltzTraP2 26.3.1", "known_error": "In our tests on 28 metals, its plasma frequencies missed the measured ones by 13% in the median and were mostly too high, most of all in the magnets Fe and FeSn, at 1.7 and 2.6 times the measured."}, "notes": ["BoltzTraP2 interpolated the bands from 405 irreducible k-points. The sums over the Fermi surface are at 300 K, without spin–orbit coupling. The plasma frequency is Drude's, unscreened. All electrons are taken to have one mean free path λ, which isn't calculated. Correlations that make electrons heavier are left out."], "caution": "The crystal's structure or ground state is in some doubt; see the notes after the results.", "structure": {"cell": {"a": 3.847, "c": 8.009}, "sites": [["La", "2g", 0, 0, 0.2682], ["Mg", "1c", 0.5, 0.5, 0], ["Al", "1d", 0.5, 0.5, 0.5]], "relaxed_in": "r²SCAN", "starting_structure": "a calculated one from the Alexandria database"}, "values": {"plasma_frequency_eV": 2.76, "rms_fermi_velocity_1e5_m_per_s": 3.05, "resistivity_times_mean_free_path_1e-16_ohm_m2": 23.0, "lowest_plasma_frequency_eV": 2.46, "highest_plasma_frequency_eV": 3.27, "resistivity_times_mean_free_path_along_best_axis_1e-16_ohm_m2": 17.3, "resistivity_times_mean_free_path_along_worst_axis_1e-16_ohm_m2": 27.5}, "ground_state": {"method": "r²SCAN", "program": "dft", "energy_above_hull_meV_per_atom": 38, "magnetic_order": "none"}, "notes_on_the_results": {"notes": ["The plasma frequency is 2.46 eV in the ab plane and 3.27 along c, with a root mean square of 2.76. On their own k-mesh, these sums have 0.93 states per eV and atom at the Fermi level.", "The resistivity times λ is 27.5 × 10⁻¹⁶ Ω m² in the ab plane and 17.3 along c, with a harmonic mean of 23.0.", "The remaining notes are on the crystal's structure and ground state.", "Another structure of this formula, one from the Materials Project in space group Fm-3m, lies 14 meV per atom below the crystal."]}, "run_times": {"this_property": ["r²SCAN single point with band energies, 5 runs (4 atoms, 384 k-points): from 11 s (bands at 72 k-points) to 16 s (bands at 320 k-points) on 4 vCPUs (AMD EPYC), summing to 63 s.", "BoltzTraP2, band interpolation and Boltzmann transport, 3 runs (4 atoms, 5 bands): from 3 s (72 irreducible k-points) to 4 s (405 irreducible k-points) on 4 vCPUs (AMD EPYC), summing to 11 s.", "Together these used 4.9 vCPU-minutes."]}}